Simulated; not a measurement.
{"formula": "GaAs", "space_group": "F-43m", "property": "a first look at the phonon spectrum and its stability", "method": {"name": "harmonic phonons in a learned potential, starting from the crystal as relaxed in r²SCAN", "program": "the learned potential PET-OMAD", "settings": {"potential": "PET-OMAD"}, "run_in": "PET-OMAD", "by_quantity": ["standard entropy: PET-OMAD, harmonic, on a structure that the potential relaxed and DFT didn't, at 298 K", "heat capacity: PET-OMAD, harmonic, at constant volume, on a structure that the potential relaxed and DFT didn't, at 298 K", "highest phonon at Γ without LO–TO splitting: PET-OMAD, harmonic, on a structure that the potential relaxed and DFT didn't"], "in_general": "The potential, and not DFT, relaxes the crystal. Force constants come from moving each atom in a supercell. A potential has no electric fields or spins, so the LO–TO splitting is missing. In PET-MAD, 14 of 217 non-magnetic crystals known at room temperature have imaginary modes, and nine in ten of the stable ones' entropies lie within 8% of measured ones (CRC Handbook; Robie and Hemingway, 1995). The potential gives the forces, and no DFT is run. Our own scripts relax the crystal, and find the force constants and frequencies at the calculated wavevectors. phonopy interpolates, and the scripts sum over its modes."}, "notes": ["Dispersion: every mode's frequency in cm⁻¹ along three lines from Γ, in the reciprocal axes of the conventional cell, up to the wave that doubles the primitive cell. A point with * is interpolated."], "structure": {"cell": {"a": 5.666}, "sites": [["Ga", "4a", 0, 0, 0], ["As", "4c", 0.25, 0.25, 0.25]], "relaxed_in": "r²SCAN", "starting_structure": "a measured one from the Crystallography Open Database"}, "values": {"has_no_imaginary_phonon_by_a_learned_potential": true, "lowest_optical_phonon_at_Γ_(negative_if_imaginary)_by_a_learned_potential_in_cm⁻¹": 255, "highest_phonon_at_Γ_without_the_LO_shift_by_a_learned_potential_in_cm⁻¹": 255, "lowest_phonon_among_the_waves_that_double_the_cell_(negative_if_imaginary)_by_a_learned_potential_in_cm⁻¹": 55, "most_imaginary_phonon_(negative_or_0_if_there_is_none)_by_a_learned_potential_in_cm⁻¹": 0, "top_of_the_phonon_spectrum_by_a_learned_potential_in_cm⁻¹": 263, "mean_phonon_frequency_by_a_learned_potential_in_cm⁻¹": 171, "ratio_of_the_lowest_phonon_gap's_upper_edge_to_its_lower_(1_if_there_is_no_gap)_by_a_learned_potential": 1, "zero-point_energy_by_a_learned_potential_in_meV_per_atom": 31.8, "vibrational_entropy_at_298_K_by_a_learned_potential_in_J/(K·mol_of_atoms)": 34.0, "harmonic_heat_capacity_at_298_K_by_a_learned_potential_in_J/(K·mol_of_atoms)": 23.3}, "notes_on_the_results": {"notes": ["Harmonic phonons in the learned potential PET-OMAD, which learned PBEsol, from moving each atom in a supercell at least 16 Å across. The potential itself relaxed the crystal, to 22.74 Å³ per atom, and every value here is for that structure, which DFT didn't relax. The potential has no electric fields, so a polar insulator's LO–TO splitting is missing, and the top of its spectrum may be too low.", "Stability: no mode is imaginary at the wavevectors that were calculated, and the interpolation finds none between them, though it can miss a weak instability to a uniform strain.", "At Γ the optical modes are at 255 (×3) cm⁻¹. The whole spectrum's top is 263 cm⁻¹.", "On the zone's boundary, where a wave doubles the cell, the lowest mode at each point is 55 cm⁻¹ at L and 71 cm⁻¹ at X. The softest has 52% of its kinetic energy on Ga and 48% on As, and moves the atoms mostly across the wavevector.", "The spectrum has no gap wider than 6 cm⁻¹.", "The mean frequency is 171 cm⁻¹. By element it is 164 for Ga and 179 for As. At 298 K the root-mean-square displacement along one axis is 0.103 Å for Ga and 0.094 Å for As.", "The zero-point energy is 31.8 meV per atom, and the vibrational free energy, with it, is −23 meV per atom at 298 K, −158 at 600 K and −397 at 1000 K. At 298 K the entropy is 34.0 and the heat capacity at constant volume 23.3 J/(K·mol of atoms), which is 94% of 3R. These leave out anharmonicity, thermal expansion and any part of the electrons or spins.", "Along (ζ, 0, 0), ζ = 0: 0 (×3), 255 (×3); ζ = 1/4*: 38 (×2), 64, 251 (×2), 260; ζ = 1/2: 64 (×2), 123, 241 (×2), 262; ζ = 3/4*: 71 (×2), 175, 237 (×2), 247; ζ = 1: 71 (×2), 215, 219, 238 (×2).", "Along (ζ, ζ, 0), ζ = 0: as above; ζ = 1/4*: 38, 58, 91, 249, 250, 258; ζ = 1/2: 67, 94, 151, 222, 241, 256; ζ = 3/4*: 76, 93, 191, 202, 238, 253; ζ = 1: 71 (×2), 215, 219, 238 (×2).", "Along (ζ, ζ, ζ), ζ = 0: as above; ζ = 1/8*: 27 (×2), 62, 253 (×2), 258; ζ = 1/4: 47 (×2), 120, 248 (×2), 258; ζ = 3/8*: 55 (×2), 169, 243, 245 (×2); ζ = 1/2: 55 (×2), 197, 224, 246 (×2)."]}, "run_times": {"this_calculation": ["The learned potential PET-OMAD, relaxation, and finite-displacement phonons in a supercell (128 atoms, 12 displacements): 13 s on 4 vCPUs (AMD EPYC).", "phonopy, phonon spectrum and thermal properties from given force constants (2 atoms): 2 s on 4 vCPUs (AMD EPYC).", "phonopy, phonon dispersion from given force constants (2 atoms): 2 s on 4 vCPUs (AMD EPYC).", "Together these used 68 vCPU-seconds."]}}